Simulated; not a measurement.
{"formula": "BaCuMgF7", "space_group": "P2_1/c", "property": "orbital make-up of the electronic states", "method": {"name": "r²SCAN, with Löwdin's projections of the states", "program": "our DFT code", "known_error": "In our tests on 61 crystals, our DFT code and VASP agreed within 0.05 eV on a centre and 1 point on a share nine times in ten, but another choice of orbitals often changes a share by 10 to 60% of itself, and typically moves a centre by 0.1 eV, or by 0.3 for an early metal's d and 0.7 for a metal's p."}, "notes": ["Our DFT code projects the states on free atoms' orbitals, made orthogonal by Löwdin's method, and our own script averages over energy, so counts and shares are approximate.", "A shell's centre is the mean energy of the middle 80% of its filled states, over all its element's atoms, and its marks are the means around their 10% and 90% points. Its count includes its share of the bonds, so a formally empty shell has one too.", "What a shell has below the lowest energy that is counted, as in the 2s bands of N, O and F, is left out, so its count can be short.", "Energies are from the valence-band top, and states are counted down to −12 eV, or −17 for Ba 5p. A shell may have gaps between its marks, so its centre is a mean and needn't be a level. Weight in a distant band can pull a mark far out, and the centre too.", "The shares of the highest filled and the lowest empty state are means over any states that are degenerate with them. Those within 0.3 eV can differ, since a flatter band nearby can outweigh that state.", "The rest of the states lies in shells that aren't named, such as most elements' outer s, or in no orbital, as between the atoms. Most metals' empty p shells aren't projected on, so their neighbours' counts and shares take in part of that weight.", "The empty d shell of Ba is projected on for the shares, and not for the counts.", "The d shell of Ba is wide enough to take in part of the neighbours' states, so its weight in the filled states can be too high.", "These states are calculated without spin–orbit coupling, which would split Ba 5p.", "The remaining notes are on the crystal's structure and ground state.", "r²SCAN can choose the wrong magnetic order, or give one to a crystal that really has none."], "caution": "The crystal's structure or ground state is in some doubt; see the notes after the results.", "values": {"filled_shells": {"Ba 5p": {"electrons_per_atom": 6.0, "centre_eV": -8.59, "lower_mark_eV": -8.7, "upper_mark_eV": -7.4}, "Cu 3d": {"electrons_per_atom": 8.7, "centre_eV": -3.36, "lower_mark_eV": -5.5, "upper_mark_eV": -0.9}, "F 2p": {"electrons_per_atom": 5.7, "centre_eV": -1.94, "lower_mark_eV": -4.1, "upper_mark_eV": -0.5}}, "shares_within_0.3_eV_of_the_valence_band_top_percent": {"F 2p": 93, "Cu 3d": 5, "Ba 5d": 1, "the rest": 1}, "shares_within_0.3_eV_of_the_conduction_band_bottom_percent": {"Cu 3d": 57, "F 2p": 40, "Ba 5d": 1, "the rest": 3}, "shares_of_the_highest_filled_state_percent": {"F 2p": 96, "Cu 3d": 2, "the rest": 1}, "shares_of_the_lowest_empty_state_percent": {"Cu 3d": 58, "F 2p": 38, "Ba 5d": 1, "the rest": 3}}, "structure": {"cell": {"a": 5.483, "b": 9.752, "c": 9.509, "beta": 93.07}, "sites": [["Ba", "4e", 0.2385, 0.1804, -0.0005], ["Cu", "4e", 0.3052, 0.6147, 0.1869], ["Mg", "4e", 0.1976, 0.6041, 0.8108], ["F", "4e", 0.0285, 0.7124, 0.2496], ["F", "4e", 0.1199, 0.5423, 0.6256], ["F", "4e", 0.131, 0.0451, 0.6316], ["F", "4e", 0.2411, 0.6905, 0.0024], ["F", "4e", 0.3818, 0.5454, 0.3649], ["F", "4e", 0.3935, 0.0529, 0.3747], ["F", "4e", 0.4764, 0.7216, 0.7467]], "relaxed_in": "r²SCAN", "starting_structure": "a calculated one from the Materials Project"}, "ground_state": {"method": "r²SCAN", "program": "our DFT code", "energy_above_hull_meV_per_atom": 0, "magnetic_order": "antiferromagnetic"}, "notes_on_the_results": {"notes": ["The highest energy at which Ba 5p holds most of the states is −8.42 eV, and the next band begins 2.70 eV above that.", "The remaining notes are on the crystal's structure and ground state.", "Without a U, the gap in r²SCAN of a compound with moments on an open d shell can be several times too narrow."]}, "run_times": {"this_property": ["Our DFT code, r²SCAN single point with density of states, 2 runs (40 atoms, 45 k-points, 360-point k-mesh for the density of states, spin-polarised): 8.7 to 8.8 min each on 16 vCPUs (AMD EPYC).", "Of these, the runs added for the analysis of the shells (methods run: r²SCAN) used 2.3 vCPU-hours.", "Of these, the runs added for the analysis of the band edges (methods run: r²SCAN) used 2.4 vCPU-hours.", "A calculation may also rest on runs that weren't added for it."]}}